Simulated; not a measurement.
{"film": "amorphous In–Zn oxide (In:Zn = 1:1)", "defect": "none", "method": "Plane-wave PAW DFT in VASP 6.6.1, with the potentials In_d, Ga_d_GW, Zn, O and H, at 450 eV, in a periodic amorphous cell of about 72 metal atoms, made self-consistent at the one k-point (¼, ¼, ¼). Each run begins with a rough one in PBEsol, which in a charged cell gives a BRMIX warning, as it starts from neutral atoms. Every run is a single point at a structure that r²SCAN relaxed in our DFT code, in a cell that a learned potential had quenched. The O K edge is the absorption of X-rays by one O's 1s electron, in the dipole approximation, as the mean of three polarisations. The cell is made self-consistent, without spin, with a whole 1s electron or half of one taken from that O and from the cell, in the meta-GGA r²SCAN or LAK. With that density held, the empty levels are found at four special k-points. A line's energy is its level, plus the cost in total energy of the whole hole in the same functional, plus one constant for each method, which puts crystalline ZnO's highest peak at 537.6 eV, the median of seven published spectra, which span 1.1 eV. Lines are Gaussians, 1 eV wide at half height, and there are no vibrations or excitations of a second electron. Everything is for 528 to 548 eV. The edge is where the cross-section first reaches 0.25 Mb, the mean energy is weighted by it, and a peak is a maximum that stands out by 3% of the highest. An initial-state shift is the depth of r²SCAN's 1s level with no hole, less the mean in the perfect cell. The O were drawn at random. In, Ga and Zn count as bonded to O within 2.65, 2.35 and 2.5 Å, and to H within 2.45, 2.2 and 2.25, and H to O within 1.3.", "film's_making": "The film is modelled by 7 cubic, periodic and stoichiometric cells of 162 atoms, with no surface and no hydrogen of their own. A learned potential cooled each from a melt, at 10 K/ps from 1,900 to 700 K, at no pressure. 5 more of this film's cells were dropped for beginning to crystallise. r²SCAN relaxed the cells to zero pressure, though a cube keeps a shear stress of about 1 GPa, and aged them: it put a vacancy (neutral, and +2) or a proton at each O, or a hydride beside each metal atom, relaxed, undid that and relaxed again, and kept any form that was over 0.04 eV lower with no O–O or metal–metal bond. A wider search can still find lower ones. A sputtered or ALD film isn't made so, and its structure may differ.", "known_errors": "At three sites in r²SCAN with a whole hole, a 3×3×3 mesh in place of the four k-points changed the cross-section by 1% on average, and moved the edge and peaks by at most 0.1 eV, though a faint peak can come or go. No larger cell was tried, and no second code has repeated a spectrum.", "lab_check": "Six measured peaks of crystalline β-Ga₂O₃, In₂O₃ and Mg(OH)₂ were compared with our nearest ones. On the scale that we had fixed beforehand, from the highest peaks of ZnO and MgO, r²SCAN's with a whole hole were 1.0 eV off on average, or 30% of the peaks' spacing, which misses our bar of 15%. That matched different peaks of MgO, so after seeing the spectra we set the scale here on ZnO alone. On it the miss is 0.5 eV (15%) with a whole hole in either functional, which is no fresh test. Half a hole does as well on the oxides, but gives no separate first peak in the hydroxide. The heights weren't checked, and we found no measured spectrum of a film like these or of a defect.", "summary_of": "O K edges", "density_g/cm³": 6.32, "cells": 7, "the edge of an O drawn at random, in eV": {"values": 56, "mean": {"r²SCAN, whole hole": 531.66, "r²SCAN, half a hole": 531.48, "LAK, whole hole": 531.6}, "standard_deviation": {"r²SCAN, whole hole": 0.38, "r²SCAN, half a hole": 0.4, "LAK, whole hole": 0.39}, "least": {"r²SCAN, whole hole": 530.75, "r²SCAN, half a hole": 530.56, "LAK, whole hole": 530.71}, "most": {"r²SCAN, whole hole": 532.3, "r²SCAN, half a hole": 532.22, "LAK, whole hole": 532.29}, "mean_by_the_atom's_neighbours,_or_for_a_hydroxyl's_H_by_its_O's": {"In2Zn (3 values)": {"r²SCAN, whole hole": 531.02, "r²SCAN, half a hole": 530.8, "LAK, whole hole": 530.93}, "In2Zn2 (20 values)": {"r²SCAN, whole hole": 531.8, "r²SCAN, half a hole": 531.63, "LAK, whole hole": 531.74}, "In3Zn (13 values)": {"r²SCAN, whole hole": 531.57, "r²SCAN, half a hole": 531.39, "LAK, whole hole": 531.52}, "In4 (6 values)": {"r²SCAN, whole hole": 531.35, "r²SCAN, half a hole": 531.1, "LAK, whole hole": 531.31}, "InZn3 (8 values)": {"r²SCAN, whole hole": 532.03, "r²SCAN, half a hole": 531.88, "LAK, whole hole": 531.96}}}, "the mean energy of an O drawn at random, in eV": {"values": 56, "mean": {"r²SCAN, whole hole": 538.3, "r²SCAN, half a hole": 538.46, "LAK, whole hole": 538.27}, "standard_deviation": {"r²SCAN, whole hole": 0.25, "r²SCAN, half a hole": 0.3, "LAK, whole hole": 0.24}, "least": {"r²SCAN, whole hole": 537.48, "r²SCAN, half a hole": 537.55, "LAK, whole hole": 537.48}, "most": {"r²SCAN, whole hole": 538.76, "r²SCAN, half a hole": 538.99, "LAK, whole hole": 538.66}, "mean_by_the_atom's_neighbours,_or_for_a_hydroxyl's_H_by_its_O's": {"In2Zn (3 values)": {"r²SCAN, whole hole": 538.33, "r²SCAN, half a hole": 538.35, "LAK, whole hole": 538.29}, "In2Zn2 (20 values)": {"r²SCAN, whole hole": 538.4, "r²SCAN, half a hole": 538.58, "LAK, whole hole": 538.36}, "In3Zn (13 values)": {"r²SCAN, whole hole": 538.24, "r²SCAN, half a hole": 538.35, "LAK, whole hole": 538.22}, "In4 (6 values)": {"r²SCAN, whole hole": 538.06, "r²SCAN, half a hole": 538.14, "LAK, whole hole": 538.06}, "InZn3 (8 values)": {"r²SCAN, whole hole": 538.4, "r²SCAN, half a hole": 538.64, "LAK, whole hole": 538.36}}}, "film's_spectrum,_as_the_mean_of_56_O": {"cross-section_in_Mb_at_every_0.5_eV_from_528_eV": {"r²SCAN, whole hole": "0.00 0.00 0.00 0.00 0.01 0.04 0.10 0.23 0.41 0.62 0.80 0.89 0.90 0.83 0.75 0.72 0.70 0.70 0.74 0.76 0.74 0.71 0.67 0.62 0.57 0.53 0.48 0.44 0.41 0.37 0.35 0.33 0.32 0.31 0.31 0.31 0.31 0.33 0.33 0.34 0.35", "r²SCAN, half a hole": "0.00 0.00 0.00 0.01 0.03 0.08 0.16 0.28 0.45 0.63 0.79 0.91 0.93 0.88 0.83 0.80 0.79 0.83 0.88 0.91 0.91 0.89 0.84 0.80 0.75 0.69 0.63 0.57 0.52 0.47 0.43 0.40 0.39 0.37 0.36 0.36 0.36 0.37 0.38 0.38 0.39", "LAK, whole hole": "0.00 0.00 0.00 0.00 0.01 0.05 0.12 0.25 0.43 0.62 0.79 0.88 0.88 0.81 0.73 0.70 0.67 0.68 0.71 0.72 0.71 0.68 0.64 0.59 0.55 0.51 0.47 0.43 0.40 0.37 0.34 0.33 0.32 0.31 0.31 0.30 0.31 0.32 0.33 0.34 0.34"}, "peaks_in_eV_(and_Mb)": {"r²SCAN, whole hole": "533.7 (0.91), 537.4 (0.76)", "r²SCAN, half a hole": "533.8 (0.93), 537.8 (0.91)", "LAK, whole hole": "533.7 (0.89), 537.4 (0.72)"}, "edge_eV": {"r²SCAN, whole hole": 531.57, "r²SCAN, half a hole": 531.38, "LAK, whole hole": 531.51}, "mean_energy_eV": {"r²SCAN, whole hole": 538.31, "r²SCAN, half a hole": 538.46, "LAK, whole hole": 538.28}}}